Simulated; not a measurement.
{"material": "amorphous Ba₀.₆Al₀.₄O₁.₂ on Si", "family": "amorphous insulators on silicon, germanium and other cubic channels", "design": {"channel": "Si", "host": "Ba", "guest": "Al", "share": 0.4, "nitrogen": 0}, "what": "one cell of amorphous Ba₀.₆Al₀.₄O₁.₂", "formula": "Al18Ba27O54", "method": "Quenched from the melt with the learned potential PET-MAD, which also gave the vibrations, and relaxed with its cell in r²SCAN (our DFT code). The gap with vibrations is from one snapshot, so its difference from the gap at rest is noisy. A gap is at Γ. It passes over one filled level for every 20 anions, and up to as many empty ones that are spread over fewer than ten atoms. Our DFT code is version 0.2.0, and VASP is version 6.6.1, in our patched build r10. PET-MAD gives forces in two ways, as the gradient of its energy and by a quicker direct prediction, which needn't agree with it. This cell was quenched with the gradient, and the glasses in the method's own check against measurements with the direct forces. The optical permittivity is from r²SCAN in VASP.", "check_against_measurements": {"summary": "This method failed its check, against internal photoemission from one group on 12 channels and photoemission from seven groups on silicon. Between channels, a change in the insulator's conduction edge over the channel's valence edge was 0.68 eV off (root mean square), where 0.5 was allowed and predicting no change gives 0.70. A change of insulator was 0.69 eV off for electrons, against 0.64, and 0.87 for holes, against 0.92. Without silica, both were about twice as far off as predicting no change. Against internal photoemission, the conduction edges of insulators other than silica lay 0.5 eV too low on silicon, on average, and 0.5 eV too high on germanium. Barriers for holes were 0.7 eV too high on average, and Al₂O₃'s and HfO₂'s on silicon 0.9 to 2.3 eV too high. Nine of the alloy channels weren't compared, SiGe among them. The channel's gap, which the barrier for electrons subtracts, is unchecked, as are the density, the permittivity and the bonds.", "properties": {}}, "caveats": ["By our own rule, a cell is partly crystallised if its cations' strongest Bragg peak is over half a perfect crystal's. Glassy ones have 0.15 to 0.4 of it, and some lie between.", "The hybrid's gaps of these glasses can miss those of real films by about 2 eV either way. Silica's is 9.9 eV against a measured 8.9 (Afanas'ev and Stesmans, 2000)."], "quench_ps": 13.8, "partly_crystallised": false, "density_g_cm3": 4.616, "optical_permittivity_zz": 3.152, "gap_ev": {"r2scan": 3.327, "hse06": 4.21, "dielectric_dependent_pbe0": 5.503, "dielectric_dependent_pbe0_with_vibrations": 5.241}, "cations": {"Al": {"anions_around": 4.0, "median_bond_angstrom": 1.764}, "Ba": {"anions_around": 5.815, "median_bond_angstrom": 2.732}}, "largest_force_left_ev_angstrom": 0.046, "structure_from_learned_potential": {"lattice_angstrom": [[12.291, 0.0, 0.0], [0.0, 12.291, 0.0], [0.0, 0.0, 12.291]], "sites_fractional": [["Al", 0.6458, 0.444, 0.4326], ["Al", 0.6153, 0.3091, 0.1837], ["Al", 0.8932, 0.792, 0.7352], ["Ba", 0.2197, 0.7404, 0.1269], ["Ba", 0.4374, 0.2493, 0.9227], ["O", 0.1755, 0.0956, 0.4821], ["O", 0.1603, 0.0255, 0.1408], ["Al", 0.08, 0.1354, 0.1929], ["O", 0.5198, 0.2002, 0.2059], ["O", 0.759, 0.8336, 0.7136], ["O", 0.1157, 0.4155, 0.6071], ["O", 0.9852, 0.9061, 0.723], ["O", 0.3074, 0.9301, 0.9952], ["Al", 0.368, 0.2069, 0.6555], ["O", 0.9445, 0.7321, 0.6107], ["O", 0.3142, 0.4565, 0.3962], ["O", 0.7396, 0.3764, 0.5156], ["O", 0.7818, 0.9532, 0.1992], ["Ba", 0.8627, 0.2812, 0.35], ["O", 0.5005, 0.8038, 0.5066], ["Ba", 0.4242, 0.6668, 0.7292], ["O", 0.1746, 0.8063, 0.6294], ["Al", 0.9707, 0.6975, 0.985], ["O", 0.6322, 0.3628, 0.3152], ["Ba", 0.8242, 0.0176, 0.598], ["O", 0.152, 0.2572, 0.217], ["Ba", 0.3752, 0.0439, 0.1952], ["Ba", 0.1743, 0.817, 0.8457], ["O", 0.0167, 0.822, 0.04], ["O", 0.2524, 0.4862, 0.0563], ["Ba", 0.2967, 0.9358, 0.514], ["O", 0.5204, 0.4456, 0.5039], ["O", 0.1871, 0.4499, 0.8334], ["Ba", 0.762, 0.4642, 0.968], ["O", 0.7849, 0.3517, 0.7999], ["Ba", 0.6764, 0.748, 0.896], ["Ba", 0.0445, 0.4927, 0.1664], ["Ba", 0.0996, 0.2807, 0.938], ["O", 0.6767, 0.9603, 0.4334], ["O", 0.9046, 0.7314, 0.8611], ["Ba", 0.9212, 0.3529, 0.6322], ["O", 0.0143, 0.0869, 0.3108], ["O", 0.2813, 0.1712, 0.0196], ["Ba", 0.3277, 0.3541, 0.1926], ["Al", 0.8154, 0.212, 0.8205], ["Al", 0.0419, 0.0677, 0.448], ["Ba", 0.5417, 0.1885, 0.4238], ["O", 0.5954, 0.8286, 0.2913], ["Al", 0.2177, 0.0434, 0.0071], ["O", 0.0176, 0.9317, 0.4919], ["O", 0.0963, 0.6289, 0.9661], ["Al", 0.5449, 0.9, 0.4124], ["O", 0.3565, 0.065, 0.6543], ["O", 0.9572, 0.199, 0.7908], ["O", 0.7981, 0.1718, 0.9585], ["O", 0.7367, 0.1278, 0.7369], ["O", 0.3074, 0.6469, 0.8936], ["Ba", 0.61, 0.396, 0.6988], ["Ba", 0.9877, 0.8727, 0.2501], ["Ba", 0.4547, 0.6327, 0.3826], ["O", 0.7499, 0.2566, 0.1578], ["O", 0.1294, 0.0362, 0.8979], ["O", 0.4906, 0.233, 0.7239], ["O", 0.4527, 0.0018, 0.3807], ["O", 0.2573, 0.2677, 0.7261], ["Al", 0.3817, 0.4144, 0.5159], ["Ba", 0.7703, 0.6325, 0.2298], ["Al", 0.5361, 0.7833, 0.1645], ["Ba", 0.553, 0.021, 0.7355], ["O", 0.51, 0.9008, 0.0888], ["O", 0.5634, 0.389, 0.0776], ["O", 0.991, 0.4338, 0.3655], ["Ba", 0.1209, 0.1035, 0.6986], ["O", 0.3728, 0.27, 0.5235], ["O", 0.8179, 0.7894, 0.3552], ["O", 0.8854, 0.6136, 0.0614], ["O", 0.9719, 0.1512, 0.0988], ["O", 0.4862, 0.8405, 0.8525], ["Al", 0.7308, 0.8927, 0.3131], ["Al", 0.2223, 0.4082, 0.7013], ["Al", 0.2098, 0.549, 0.9314], ["Ba", 0.4673, 0.5696, 0.0202], ["O", 0.3383, 0.4741, 0.6403], ["O", 0.5022, 0.057, 0.9332], ["O", 0.9588, 0.1642, 0.5176], ["O", 0.1023, 0.6817, 0.2775], ["O", 0.5816, 0.5763, 0.8326], ["O", 0.6609, 0.5805, 0.3992], ["Al", 0.8633, 0.2387, 0.0684], ["Al", 0.0412, 0.8416, 0.6008], ["O", 0.6245, 0.6946, 0.0968], ["Al", 0.4475, 0.9262, 0.9596], ["Ba", 0.1595, 0.2962, 0.4327], ["Ba", 0.0892, 0.5898, 0.4623], ["Ba", 0.9389, 0.9935, 0.9455], ["Ba", 0.6581, 0.0657, 0.0862], ["Ba", 0.7345, 0.7233, 0.5301], ["O", 0.9251, 0.363, 0.0436], ["O", 0.4181, 0.7089, 0.1939]]}, "structure_after_r2scan": {"lattice_angstrom": [[12.37, 0.156, -0.222], [0.156, 11.938, -0.077], [-0.222, -0.077, 12.328]], "sites_fractional": [["Al", 0.6403, 0.4403, 0.4339], ["Al", 0.6144, 0.3078, 0.1796], ["Al", 0.889, 0.7949, 0.7443], ["Ba", 0.2166, 0.7605, 0.1276], ["Ba", 0.4312, 0.2523, 0.9072], ["O", 0.1675, 0.0914, 0.4942], ["O", 0.1754, 0.0253, 0.1439], ["Al", 0.0833, 0.1317, 0.1926], ["O", 0.5376, 0.1883, 0.2134], ["O", 0.7575, 0.8515, 0.727], ["O", 0.1162, 0.4131, 0.5975], ["O", 0.9881, 0.9038, 0.7311], ["O", 0.3195, 0.9317, 0.9947], ["Al", 0.3615, 0.1967, 0.646], ["O", 0.933, 0.7303, 0.6196], ["O", 0.3004, 0.4657, 0.4018], ["O", 0.7326, 0.3579, 0.5107], ["O", 0.7746, 0.9778, 0.2297], ["Ba", 0.858, 0.2778, 0.3436], ["O", 0.4941, 0.7968, 0.506], ["Ba", 0.4305, 0.6602, 0.7242], ["O", 0.1656, 0.7938, 0.623], ["Al", 0.9732, 0.7025, 0.9917], ["O", 0.6354, 0.3781, 0.3039], ["Ba", 0.8248, 0.0354, 0.6067], ["O", 0.1435, 0.2632, 0.2112], ["Ba", 0.4012, 0.0271, 0.1948], ["Ba", 0.185, 0.817, 0.8391], ["O", 0.0162, 0.8319, 0.045], ["O", 0.2562, 0.4723, 0.0431], ["Ba", 0.2897, 0.9247, 0.5098], ["O", 0.5134, 0.4282, 0.4955], ["O", 0.1757, 0.4525, 0.8237], ["Ba", 0.7674, 0.4799, 0.9717], ["O", 0.7983, 0.3713, 0.8023], ["Ba", 0.6744, 0.7558, 0.9079], ["Ba", 0.0548, 0.4952, 0.171], ["Ba", 0.1008, 0.2873, 0.9399], ["O", 0.6701, 0.9526, 0.4521], ["O", 0.8975, 0.7299, 0.8691], ["Ba", 0.9214, 0.3641, 0.629], ["O", 0.0252, 0.0833, 0.3112], ["O", 0.2952, 0.1765, 0.0312], ["Ba", 0.3298, 0.3375, 0.181], ["Al", 0.8177, 0.2252, 0.8172], ["Al", 0.0363, 0.065, 0.4508], ["Ba", 0.5476, 0.1909, 0.4316], ["O", 0.5867, 0.8415, 0.2912], ["Al", 0.2291, 0.0486, 0.0129], ["O", 0.0035, 0.9302, 0.4975], ["O", 0.1004, 0.635, 0.9689], ["Al", 0.5381, 0.8988, 0.4199], ["O", 0.3488, 0.0514, 0.6571], ["O", 0.953, 0.1943, 0.7819], ["O", 0.803, 0.1771, 0.9511], ["O", 0.7246, 0.1604, 0.7276], ["O", 0.3065, 0.6426, 0.8863], ["Ba", 0.6177, 0.3768, 0.696], ["Ba", 0.972, 0.8687, 0.252], ["Ba", 0.448, 0.6273, 0.3737], ["O", 0.7514, 0.2686, 0.1465], ["O", 0.1377, 0.0483, 0.9037], ["O", 0.4883, 0.2224, 0.7063], ["O", 0.4462, 0.0071, 0.3934], ["O", 0.2606, 0.2645, 0.7254], ["Al", 0.3743, 0.4103, 0.5145], ["Ba", 0.7807, 0.5999, 0.2526], ["Al", 0.5457, 0.7768, 0.1634], ["Ba", 0.5551, 0.0141, 0.7263], ["O", 0.5336, 0.8875, 0.0702], ["O", 0.5433, 0.3738, 0.0721], ["O", 0.9718, 0.4496, 0.3561], ["Ba", 0.1228, 0.1025, 0.6998], ["O", 0.3596, 0.2621, 0.5155], ["O", 0.8082, 0.7809, 0.3552], ["O", 0.896, 0.6244, 0.0778], ["O", 0.9693, 0.1438, 0.1016], ["O", 0.4831, 0.8363, 0.8416], ["Al", 0.7229, 0.895, 0.3249], ["Al", 0.2206, 0.4072, 0.6968], ["Al", 0.2091, 0.5482, 0.9266], ["Ba", 0.4665, 0.5672, 0.0172], ["O", 0.3371, 0.4702, 0.6411], ["O", 0.5088, 0.0568, 0.9253], ["O", 0.9535, 0.17, 0.5112], ["O", 0.1161, 0.6933, 0.2819], ["O", 0.5871, 0.5755, 0.8385], ["O", 0.6538, 0.5826, 0.4175], ["Al", 0.8669, 0.2424, 0.0653], ["Al", 0.0313, 0.8365, 0.6047], ["O", 0.6332, 0.6746, 0.1108], ["Al", 0.4545, 0.9253, 0.9507], ["Ba", 0.1533, 0.2921, 0.4242], ["Ba", 0.1043, 0.5937, 0.4643], ["Ba", 0.9474, 0.9988, 0.9355], ["Ba", 0.6698, 0.0664, 0.0779], ["Ba", 0.7281, 0.7321, 0.5382], ["O", 0.9316, 0.3661, 0.0423], ["O", 0.4202, 0.7186, 0.187]]}, "run_times": ["r²SCAN and HSE06 on the channel's crystal in our DFT code (8 atoms): 26 s on 16 vCPUs (Intel Xeon).", "melt and quench of the insulator on the channel with PET-MAD, 10 runs (214 atoms): 569 to 1,355 s each on 16 vCPUs (AMD EPYC, Intel Xeon).", "r²SCAN relaxation of the stack in our DFT code, 10 runs (214 atoms): 150 to 335 s each on 16 vCPUs (AMD EPYC, Intel Xeon).", "melt, quench and vibrations of the glass with PET-MAD, on its energy's gradient, 6 runs (99 atoms): 3,302 to 3,413 s each on 4 vCPUs (AMD EPYC).", "r²SCAN relaxation of the glass in our DFT code, 6 runs (99 atoms): 122 to 548 s each on 16 vCPUs (AMD EPYC).", "levels of the glass in our DFT code, once with HSE06 and twice with dielectric-dependent PBE0, 6 runs (99 atoms): 200 to 406 s each on 16 vCPUs (AMD EPYC)."]}